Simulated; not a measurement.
{"formula": "LaNb3O9", "space_group": "C2/m", "property": "electronic permittivity and Born charges", "method": {"name": "HSE06 perturbation theory, with the ions held, on the structure from r²SCAN", "program": "dft", "known_error": "In our tests of HSE06 on 19 crystals without moments, the electronic permittivity was typically 2% from the measured one, and at worst 35% too low."}, "notes": ["The indices and the reflectance, at normal incidence, hold well below the gap and above the vibrations, and the polarisability is by Clausius and Mossotti's relation. A single permittivity is a mean over directions, and the single index and the reflectance follow from the mean electronic permittivity. The principal indices are listed lowest first, and the birefringence is their spread.", "Tensors have x along a and y in the plane of a and b, and a Born tensor is that of the atom at its site's listed position, with a row for each direction of the field. An element's sites are numbered in the structure's order.", "The remaining notes are on the crystal's structure and ground state.", "The gap in r²SCAN is typically 20 to 30% too narrow, by our tests."], "caution": "Some of these results are doubtful; see the notes after them.", "values": {"electronic_permittivity": 4.94, "refractive_index": 2.22, "principal_refractive_indices": [2.185, 2.236, 2.247], "birefringence": 0.063, "reflectance_below_the_gap": 0.144, "electronic_polarisability_Å3_per_formula_unit": 24.9, "electronic_permittivity_tensor": [[4.87, 0, -0.13], [0, 5.0, 0], [-0.13, 0, 4.95]], "born_charges_e": [{"site": "La", "mean": 4.06, "tensor": [[4.1, 0, -0.4], [0, 4.2, 0], [0.12, 0, 3.89]]}, {"site": "Nb1", "mean": 8.98, "tensor": [[9.52, 0, -0.12], [0, 8.07, 0], [-0.27, 0, 9.36]]}, {"site": "Nb2", "mean": 8.05, "tensor": [[7.6, 0, -0.51], [0, 8.59, 0], [-0.73, 0, 7.97]]}, {"site": "Nb3", "mean": 7.98, "tensor": [[7.16, 0, -0.02], [0, 8.54, 0], [-0.19, 0, 8.23]]}, {"site": "O1", "mean": -3.47, "tensor": [[-2.43, 0, -0.3], [0, -1.4, 0], [-0.17, 0, -6.58]]}, {"site": "O2", "mean": -3.3, "tensor": [[-1.06, 0, 0.49], [0, -1.07, 0], [0.73, 0, -7.75]]}, {"site": "O3", "mean": -3.33, "tensor": [[-1.12, 0, 0.37], [0, -1.07, 0], [0.36, 0, -7.82]]}, {"site": "O4", "mean": -3.01, "tensor": [[-2.08, 0, -0.08], [0, -2.47, 0], [-0.24, 0, -4.48]]}, {"site": "O5", "mean": -3.27, "tensor": [[-3.94, -2.46, -0.08], [-2.52, -4.31, 0.45], [0.03, 0.5, -1.57]]}, {"site": "O6", "mean": -3.3, "tensor": [[-4.12, -2.5, 0.14], [-2.65, -4.21, -0.31], [0.09, -0.34, -1.57]]}, {"site": "O7", "mean": -3.11, "tensor": [[-3.66, 1.81, 0.26], [1.84, -3.79, -0.29], [0.22, -0.24, -1.86]]}]}, "structure": {"cell": {"a": 16.696, "b": 5.537, "c": 9.747, "beta": 125.32}, "sites": [["La", "4i", 0.1695, 0, 0.0001], ["Nb", "4i", 0.0885, 0, 0.2489], ["Nb", "4i", 0.2412, 0, 0.7294], ["Nb", "4i", 0.4287, 0, 0.2601], ["O", "2a", 0, 0, 0], ["O", "2d", 0, 0.5, 0.5], ["O", "4i", 0.166, 0, 0.4947], ["O", "4i", 0.324, 0, 0.0041], ["O", "8j", 0.0093, 0.2386, 0.7679], ["O", "8j", 0.1641, 0.2432, 0.2298], ["O", "8j", 0.1734, 0.2488, 0.768]], "relaxed_in": "r²SCAN", "starting_structure": "a calculated one from the Materials Project"}, "ground_state": {"method": "r²SCAN", "program": "dft", "energy_above_hull_meV_per_atom": 26, "magnetic_order": "none"}, "notes_on_the_results": {"notes": ["Those differ slightly, which adds to the error of any difference between the runs, and can by itself fail a check.", "The field's k-mesh was a little too coarse. So HSE06's response is corrected by two thirds of the change that r²SCAN shows from that mesh to a converged one, since HSE06's electronic permittivity changed by about that share in our tests. Uncorrected, the mean electronic permittivity is 4.89.", "The structure's stability wasn't tested in HSE06. In r²SCAN a vibration at Γ is imaginary, at 65i cm⁻¹.", "The remaining notes are on the crystal's structure and ground state.", "The crystal lies 26 meV per atom above another structure of this formula, one from Alexandria in space group P2_1/m."]}, "run_times": {"this_property": ["HSE06 single point (26 atoms, 16 k-points): 26 s on 16 vCPUs (AMD EPYC).", "HSE06 DFPT permittivity and Born charges with their ground state (26 atoms, 16 k-points): 14 min on 32 vCPUs (AMD EPYC).", "r²SCAN DFPT permittivity and Born charges with their ground state (26 atoms, 16 k-points): 2.4 min on 16 vCPUs (AMD EPYC).", "r²SCAN DFPT permittivity and Born charges with their ground state (26 atoms, 45 k-points, further k-points of its own for the field's response): 48 s on 16 vCPUs (AMD EPYC).", "Together these used 8.3 vCPU-hours."]}}